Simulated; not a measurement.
{"fragment": "CH3CH(C)NC(CH3)NCH(CH)CH3", "formula": "C8H12N2", "face": "Co(0001)", "about": "Part of a network of reactions for the thermal atomic layer deposition of Co on itself. The slab was cut from the crystal at rev-vdW-DF2's lattice (a = 2.478, c = 4.003 Å), and is 6.0 Å thick, with its lowest 50% of atoms held. It's a magnet in rev-vdW-DF2, with up to 1.7 μB on an atom, and the learned potentials that proposed its structures take no spin. In rev-vdW-DF2's tests of this slab with Cl, CO and an adatom, a finer k-mesh than the energies' moved an energy of adsorption by up to 0.02 eV (1.2%), a wider cell (where the site was the same) by 0.01 eV (0.7%), and more held layers by 0.02 eV (0.9%), where the percentages are of those energies' mean size. r²SCAN+rVV10 makes the clean slab a stronger magnet than rev-vdW-DF2 does (1.80 μB an atom against 1.67), and can stand apart on it: counted from CH₄ and H₂, it puts a C atom 0.67 eV higher, against at most 0.13 on the pure metals without spin.", "method": "Plane-wave PAW DFT. rev-vdW-DF2 made the structures and vibrations, from starts that learned potentials proposed, and r²SCAN+rVV10, optB88-vdW and RPBE are single points on those structures. optB88-vdW is close kin to rev-vdW-DF2, so their agreement shows little, and RPBE has no dispersion, so it binds large fragments too weakly. A star marks what is adsorbed. Each fragment is alone in its cell on a clean face, where a film that grows is crowded and rough. Energies are electronic, with no zero-point energy unless they say so. The slab is Co100, with its lowest 50 atoms held, in a cell of 1.33 nm² by 22.5 Å, with a dipole correction. Its k-mesh is 2×2 shifted for structures and 2×2 shifted for energies, which are extrapolated from a Gaussian smearing of 0.2 eV. Each energy had a search for lower electronic states. rev-vdW-DF2's also tested for a magnet, and the other methods have spin only where it found one. Free molecules and solids were relaxed in rev-vdW-DF2 too, in cells and meshes of their own, and each method has one cutoff for them and the slab. Atoms count as bonded within 1.22 times the sum of their covalent radii plus 0.1 Å, and hollows of different stacking aren't told apart. Wavenumbers are with the slab held still, so by the reduced mass the stretch of a bond to one of its atoms is too low, by up to about half where that atom is much the lighter.", "search": "The learned potential PET-MAD relaxed 112 starts, which were made by docking it at random sites. It then tried 96 changes to the lowest. Another learned potential relaxed 144 more starts. DFT relaxed 4 of the proposed structures.", "known_errors": ["Against 9 binding energies of H, O and small molecules on Ru, Rh and Ir, derived from measurements, the mean absolute error was 0.33 eV (29% of the mean size) in rev-vdW-DF2, 0.49 (43%) in r²SCAN+rVV10, 0.33 (29%) in optB88-vdW and 0.29 (25%) in RPBE. In rev-vdW-DF2, all of them were too strong. RPBE's error is mostly that of NH₃ and two alkanes, which it binds too weakly or not at all. In rev-vdW-DF2, 7 differences between them of over 0.2 eV (0.61 on average) were 25% off, and 100% had the right sign. So rev-vdW-DF2 missed our pass mark (0.2 eV and 25%, with differences under 50% off and 85% right in sign). Trends between faces are barely tested. No measured case had a halogen, a precursor or a large ligand, or was on Mo or a compound.", "A random 75 early fragments were searched again, about three times as hard and from another seed. In rev-vdW-DF2 that found a state over 0.1 eV lower (3% of a mean formation energy) in 6 of them, by at most 0.8 eV. The larger ones among them had had about 50 to 65 starts on PET-MAD, where later ones have 112."], "first_starts_that_became_something_else_on_PET-MAD": {"CH3CH(C)NC(CH3)NC(CH)CH3* + H*": 9, "CH3CH(CH)NC(CH3)NC(C)CH3* + H*": 8, "CH3CH(C)NC(CH3)NC(CH2)CH3*": 4, "cyclo[C(CH3)N(CH(CH)(CH3))CCH(CH3)N]*": 3, "others": 23}, "formation_energy_eV": {"reaction": "8 CH4(g) + 2 NH3(g) → CH3CH(C)NC(CH3)NCH(CH)CH3* + 13 H2(g)", "rev-vdW-DF2": 7.5, "r²SCAN+rVV10": 8.98, "optB88-vdW": 7.49, "RPBE": 11.38, "range": "3.89 eV, 44% of their mean size (1.49 eV without RPBE)", "signs": "agree"}, "in_rev-vdW-DF2": {"bonded": "C to 3 Co (×2); N to 1 Co (×2)", "bonds_to_the_slab_Å": {"C1–Co(s)": [1.81, 1.84, 1.95], "N8–Co(s)": [1.95], "N14–Co(s)": [1.95], "C17–Co(s)": [1.94, 1.96, 2.06]}, "own_bonds_Å": {"C1–C2": 1.51, "C2–C4": 1.52, "C2–N8": 1.47, "N8–C9": 1.33, "C9–C10": 1.51, "C9–N14": 1.34, "N14–C15": 1.48, "C15–C17": 1.52, "C17–H18": 1.15, "C15–C19": 1.54}, "bader_charge_e": -1.27, "bader_charges_e": {"C1": -0.52, "C2": 0.35, "C4": 0.02, "N8": -1.08, "C9": 1.02, "C10": 0.02, "N14": -1.09, "C15": 0.36, "C17": -0.48, "C19": 0.01}, "work_function_eV": {"clean": 5.22, "with_it": 4.09}, "d_band_centre_of_the_bonded_atoms_when_clean_eV": -1.39, "moment_of_the_cell_μB": {"clean": 165.6, "with_it": 161.69}, "largest_move_of_a_slab_atom_Å": 0.2, "wavenumbers_cm-1": "65 88 109 116 130 162 195 203 218 226 238 279 298 343 392 416 447 482 495 520 548 564 586 656 677 822 828 905 933 960 994 1000 1017 1031 1046 1080 1099 1127 1219 1223 1242 1267 1287 1341 1346 1354 1390 1405 1423 1424 1426 1430 1445 1455 2495 2875 2889 2927 2929 2944 2998 3000 3009 3012 3027 3061", "poses_and_their_eV_above_it_on_the_structures_mesh": [["C to 3 Co (×2); N to 1 Co (×2)", 0.0], ["C to 3 Co (×2); N to 2 Co; N to 1 Co", 0.03], ["C to 3 Co (×2); N to 1 Co; N to 2 Co", 0.03]], "structure_Å": "C1 0.00 0.00 1.18; C2 -0.47 -0.34 2.57; H3 0.33 -0.85 3.14; C4 -1.03 0.84 3.37; H5 -0.23 1.58 3.53; H6 -1.41 0.50 4.34; H7 -1.84 1.32 2.80; N8 -1.50 -1.29 2.11; C9 -1.73 -2.46 2.69; C10 -1.23 -2.73 4.09; H11 -1.95 -3.32 4.67; H12 -0.28 -3.30 4.04; H13 -1.04 -1.80 4.63; N14 -2.35 -3.40 1.96; C15 -2.66 -4.72 2.54; H16 -1.85 -5.03 3.22; C17 -2.71 -5.73 1.40; H18 -2.76 -6.77 1.88; C19 -3.98 -4.69 3.33; H20 -3.92 -4.01 4.20; H21 -4.23 -5.70 3.70; H22 -4.80 -4.35 2.68; Co(s) -1.43 -0.90 0.20; Co(s) 1.12 -0.89 0.02; Co(s) -0.18 1.36 0.00; Co(s) -2.70 -3.05 0.08; Co(s) -2.67 -7.31 0.07; Co(s) -3.93 -5.21 -0.01; Co(s) -1.42 -5.21 0.02"}, "doubts": ["Some of these results are doubtful; see the notes after them."], "notes_on_the_results": {"doubts": ["It changes the cell's moment by -3.9 μB in rev-vdW-DF2, but by +0.6 in r²SCAN+rVV10, so their magnetic states may differ."]}, "run_times": ["a search for a fragment's poses with the learned potential PET-MAD (122 atoms): 1,430 s on 16 vCPUs (AMD EPYC).", "relaxations with a learned potential, and not DFT (122 atoms): 21 s on one shared H100.", "rev-vdW-DF2 relaxation of a slab, 5 runs (100 to 122 atoms): 225 to 3,739 s each on 16 vCPUs (AMD EPYC, Intel Xeon).", "rev-vdW-DF2 single point on a slab, with a search for lower electronic states, 4 runs (100 to 122 atoms): 259 to 914 s each on 16 vCPUs (AMD EPYC, Intel Xeon).", "r²SCAN+rVV10 single point on a slab, with a search for lower electronic states, 2 runs (100 to 122 atoms): 455 to 558 s each on 16 vCPUs (AMD EPYC).", "optB88-vdW single point on a slab, with a search for lower electronic states, 2 runs (100 to 122 atoms): 285 to 339 s each on 16 vCPUs (AMD EPYC).", "RPBE single point on a slab, with a search for lower electronic states, 2 runs (100 to 122 atoms): 281 to 554 s each on 16 vCPUs (AMD EPYC).", "rev-vdW-DF2 force constants of an adsorbate by finite differences in the DFT code, 4 runs (122 atoms): 2,484 to 5,346 s each on 16 vCPUs (Intel Xeon)."]}